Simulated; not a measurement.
{"formula": "Al2SbP", "space_group": "I-42d", "property": "refractive index and optical absorption", "method": {"name": "r²SCAN+rVV10 by independent particles, moved to HSE06's gap, without excitons, local fields, phonons or spin–orbit coupling", "program": "dft", "known_error": "In our tests on 54 crystals with direct gaps over 1.2 eV, it missed the refractive index measured below the gap by 3% on average, while Abbe numbers were about a quarter too high, and absorption near the edge was often only half the measured."}, "notes": ["If p, d or f levels of Sb form a band edge, spin–orbit coupling mixes them, which can brighten a weak or forbidden transition, though not one that parity forbids.", "The onsets share the error of HSE06's gap. In our tests on 150 semiconductors to which it gave 1 to 4 eV, HSE06 missed the measured gap by 0.3 eV on average, and was up to about 1 eV too narrow in ionic ones.", "The remaining notes are on the crystal's structure and ground state.", "The gap in r²SCAN+rVV10 is typically 20 to 30% too narrow, by our tests."], "caution": "Some of these results are doubtful; see the notes after them.", "structure": {"cell": {"a": 5.815, "c": 11.538}, "sites": [["Al", "8d", 0.288, 0.25, 0.125], ["Sb", "4a", 0, 0, 0], ["P", "4b", 0, 0, 0.5]], "relaxed_in": "r²SCAN+rVV10", "starting_structure": "a calculated one from the Alexandria database"}, "values": {"refractive_index_at_long_wavelengths": 2.98, "electronic_permittivity": 8.85, "refractive_index_at_589_nm": 3.3, "refractive_index_at_589_nm_by_polarisation": {"across c": 3.31, "along c": 3.29}, "birefringence_at_long_wavelengths": 0.016, "birefringence_at_589_nm": 0.022, "abbe_number": null, "onset_of_direct_absorption_at_1_per_μm_eV": 2.83, "onset_above_band_gap_eV": 1.04, "onset_of_direct_absorption_at_10_per_μm_eV": 3.28, "direct_absorption_at_589_nm_per_μm": 0.011, "efficiency_of_an_ideal_solar_cell_0.5_μm_thick_by_direct_absorption_percent": 4.5}, "ground_state": {"method": "r²SCAN+rVV10", "program": "dft", "energy_above_hull_meV_per_atom": 36, "magnetic_order": "none"}, "notes_on_the_results": {"notes": ["Every transition is moved up by 0.34 eV, which makes the least direct gap 1.79 eV, as in HSE06. That is also its band gap.", "The transition across r²SCAN+rVV10's least direct gap, at Γ, is forbidden or nearly so: its Kane energy 2|p|²/m is under 0.01 eV. The first transition at that point whose mean Kane energy is 1 eV or more lies 1.30 eV higher.", "Direct absorption that is under 1 per μm, but can still matter in a thick piece, begins at the least direct gap of 1.79 eV.", "The polarisations' onsets lie close together: their spread, from where one reaches 1 per μm to where all do, is 0.03 eV.", "Up to 9 eV, the mean ε₂, smoothed, has a peak of 27 at 4.4 eV.", "Light of 589 nm lies above the direct gap, so the index there is the real part of a complex one, which we haven't tested and which can change fast with the wavelength. The mean index rises by 0.3110 from 656 to 486 nm, for an Abbe number of 7.4, which doesn't count, since the crystal absorbs at or near those wavelengths.", "Sunlight (AM1.5G) offers 19.8 mA/cm² above the band gap of 1.79 eV, of which a film 500 nm thick on a mirror, with no reflection at its front, absorbs 3.4. With only the radiative loss of a perfect absorber with that gap, a film's efficiency would be 4.5%.", "Spin–orbit coupling, which is left out, narrows the least direct gap by 0.09 eV, and may move the onsets by as much."]}, "run_times": {"this_property": ["HSE06 single point with band energies (8 atoms, 75 k-points, bands at 3 k-points): 51 s on 16 vCPUs (AMD EPYC).", "r²SCAN+rVV10 single point with independent-particle optics, 2 runs (8 atoms, 5×5×5 k-mesh): 16 s (1 k-point for the optics, 13 empty bands) and 48 s (37 empty bands) on 4 vCPUs (AMD EPYC).", "Together these used 18 vCPU-minutes."]}}